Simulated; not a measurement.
{"formula": "Y2O3", "space_group": "C2/m", "property": "band gap", "method": {"name": "HSE06, without phonons or spin–orbit coupling, but for the values that name the coupling", "program": "dft"}, "notes": ["HSE06's band edges were sought on its k-mesh, at points where the ground state's bands lie at or near their edges, and where its own levels pointed to a narrower gap. So a place that symmetry doesn't fix is usually taken from those bands, and is only rough.", "Coordinates of k are in the reciprocal axes of the conventional cell.", "The remaining notes are on the crystal's structure and ground state.", "A real form can lie above another if it is made at high pressure or temperature. DFT can also misrank two forms, as r²SCAN puts rutile above anatase, and hcp Co above bcc."], "caution": "The crystal's structure or ground state is in some doubt; see the notes after the results.", "structure": {"cell": {"a": 13.947, "b": 3.489, "c": 8.613, "beta": 100.2}, "sites": [["Y", "4i", 0.1353, 0, 0.4875], ["Y", "4i", 0.1906, 0, 0.137], ["Y", "4i", 0.4671, 0, 0.1866], ["O", "2a", 0, 0, 0], ["O", "4i", 0.0291, 0, 0.6569], ["O", "4i", 0.2934, 0, 0.3767], ["O", "4i", 0.3254, 0, 0.0302], ["O", "4i", 0.3724, 0, 0.7177]], "relaxed_in": "r²SCAN", "starting_structure": "a calculated one from the Materials Project"}, "values": {"band_gap_eV": 5.61, "gap_type": "indirect", "valence_top_at": "Γ", "conduction_bottom_at": "zone-boundary point k = (1, 0, 0)", "least_direct_gap_eV": 5.82, "least_direct_gap_at": "near k = (0.82, 0, −0.13)", "band_gap_with_spin_orbit_eV": 5.6}, "measured": ["Measured on Y2O3 (Ia-3): band gap 5.7 eV.", "Measured on Y2O3 (Ia-3): band gap 5.6 eV (approximate).", "Measured on Y2O3 (Ia-3): band gap 5.5 eV.", "Measured on Y2O3 (cubic, Ia-3): band gap 5.6 eV.", "Measured on Y2O3 (Ia-3): band gap 5.6 eV (approximate value).", "Measured on Y2O3 (cubic bixbyite, Ia-3): optical gap 5.71 eV (powder, diffuse reflectance)."], "ground_state": {"method": "r²SCAN", "program": "dft", "energy_above_hull_meV_per_atom": 34, "band_gap_eV": 4.59, "magnetic_order": "none"}, "notes_on_the_results": {"notes": ["The gap with spin–orbit coupling is HSE06's, less the 0.01 eV that the coupling takes from the gap in r²SCAN on this structure.", "The remaining notes are on the crystal's structure and ground state.", "The crystal lies 34 meV per atom above another structure of this formula, a measured one (COD 1513300) in space group Ia-3."], "on_the_method": {"known_error": "In our tests on crystals other than halides to which it gave 4 to 6 eV, HSE06 missed 14 measured band gaps by 0.4 eV on average, nearly always too narrow, and 28 edges of absorption by as much, either way."}}, "run_times": {"this_property": ["HSE06 single point with band energies (15 atoms, 36 k-points, bands at 3 k-points): 39 s on 16 vCPUs (AMD EPYC).", "r²SCAN+SOC single point with band energies (15 atoms, 60 k-points, with a search for the band edges): 3.7 min on 16 vCPUs (Intel Xeon).", "Together these used 69 vCPU-minutes.", "Of these, the runs added for a study of the band edges with spin–orbit coupling used 59 vCPU-minutes."]}}